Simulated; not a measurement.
{"reaction": "TiCl4(SMe2) → TiCl4 + Me2S", "what": "Loss of SMe2 from tetrachloro(dimethyl sulfide)titanium as a neutral molecule, in the gas", "ligands": {"SMe2": "dimethyl sulfide"}, "about": "Each species is calculated as one uncharged molecule in vacuum, in its lowest form found, whatever its form in a real solid, liquid or vapour. Molecules are chosen to fill series, and some have never been made.", "series": ["Loss of SMe2 from MCl4(SMe2) as a neutral molecule, in the gas", "Loss of L from TiCl4L as a neutral molecule, in the gas", "Loss of SMe2 from Ti(SMe2)Z4 as a neutral molecule, in the gas"], "method": {"program": "The DFT code, in Gaussian basis sets, with all electrons and scalar relativity (X2C).", "structures": "Shapes, conformers and spins were searched with the learned potential OrbMol-v2. The lowest few of each spin were then relaxed in PBE0-D3(BJ), which also gave the harmonic vibrations. That used x2c-TZVPPall on C and H, and the energies' basis on other atoms.", "energies": "Single points on those structures, each with a search for lower electronic states, in x2c-TZVPPall (quadruple zeta from K on) with added diffuse functions, and with no counterpoise correction. Open shells are unrestricted, and so is a singlet where that lowers it. Each species has the spin that is lowest in ωB97M-V, which is the main method. ωB97M(2) is a double hybrid.", "CCSD(T)": "On restricted Hartree–Fock orbitals, in x2c-TZVPPall, plus MP2's change on going to x2c-QZVPPall with added diffuse functions. Hf to Hg instead have cc-pwCVTZ-PP and cc-pwCVQZ-PP, with core potentials. The valence is correlated, with any shells just under it, and the rest is frozen. It isn't extrapolated to a complete basis.", "thermal_terms": "An ideal gas at 1 bar, of rigid rotors with PBE0-D3(BJ)'s unscaled harmonic vibrations. The entropy of modes under about 100 cm⁻¹ is damped by Grimme's formula. Only one conformer counts, so entropies and free energies of floppy molecules are rough. All the methods share these terms, and the spin–orbit shift.", "charges_and_bond_orders": "Intrinsic charges and spin populations come from the DFT code's own form of intrinsic atomic orbitals, and bond orders are Wiberg–Mayer indices in similar orbitals.", "spin_orbit_coupling": "Only degenerate radicals' first-order lowering is counted, from their PBE0 orbitals, or for a free atom from the DFT code's built-in PBE atom."}, "check_against_measurements": "This reaction counts as unchecked, as the check had too few cases like it. On 25 measured binding enthalpies of neutral ligands (mostly CO on transition metals, and amines and ethers on group 13), ωB97M-V is off by a mean of 13 kJ/mol (12%), and misses the marks that were set beforehand.", "check_of_the_search": "Of 139 random reactions that were searched again, with 2.5 times the effort and other random starts, 0 of 263 species and 2 of 32 saddles came out over 4 kJ/mol lower. The largest fall in a barrier was 41 kJ/mol (13%). The reaction enthalpies moved by a mean of 0.1 kJ/mol (0.04%). That leaves out 1 whose repeat hadn't ended.", "products_less_reactants": {"enthalpy_at_298_K_kJ_per_mol": {"ωB97M-V": 47.9, "PBE0-D3(BJ)": 54.5, "r²SCAN-D4": 50.1, "ωB97M(2)": 51.0, "CCSD(T)": 50.4}, "agreement": "The 5 values agree on its sign. They span 7 kJ/mol, or 14% of ωB97M-V's.", "its_parts_kJ_per_mol": {"ωB97M-V electronic energy": 53.8, "spin–orbit shift": 0.0, "PBE0-D3(BJ) zero-point energy": -5.4, "heating to 298 K": -0.6}, "PBE0-D3(BJ)_entropy_at_298_K_J_per_mol_K": 154, "ωB97M-V_Gibbs_energy_at_1_bar_kJ_per_mol": {"298 K": 2, "500 K": -31, "700 K": -62}, "D3(BJ)_dispersion's_part_of_PBE0's_value_kJ_per_mol": 23.4}, "the_broken_bond_in_PBE0-D3(BJ)": {"ligand": "SMe2", "distances_Å": {"Ti–S": 2.672}, "bond_order": 0.35, "relaxed_force_constant_N_per_m": 49, "ligand's_intrinsic_charge_e": 0.21, "ligand's_Bader_charge_e": 0.13, "electronic_energy_to_part_the_unrelaxed_fragments_kJ_per_mol": 97, "their_relaxation_afterwards_kJ_per_mol": {"the rest": -35, "the ligand": -1}}, "ceilings_on_the_rate": {"method": "A rough ceiling, as no path was searched: the equilibrium constant, times the rate at which the two products would rejoin if every collision of hard spheres 5 Å across did so, and at most kT/h. A barrier to rejoining, a change of spin or the need to line up makes the real rate lower, perhaps by powers of ten. It's the forward rate alone, in the high-pressure limit, so a small molecule at a reactor's pressure can be far slower, and a surface far faster. The rates aren't checked against measurements, and an error of 10 kJ/mol changes one 8-fold at 300 °C. The methods share their entropies, whose error can be tenfold too, and isn't in the spread.", "200 °C": {"log10_of_the_rate_per_s": {"ωB97M-V": 12.7, "PBE0-D3(BJ)": 11.9, "r²SCAN-D4": 12.4, "ωB97M(2)": 12.3, "CCSD(T)": 12.4}, "spread_across_methods_in_powers_of_ten": 0.7, "in_ωB97M-V": {"set_by": "the products' parting", "ΔH_kJ_per_mol": 45, "log10_of_the_prefactor_of_exp(−ΔH/RT)_per_s": 17.6}}, "300 °C": {"log10_of_the_rate_per_s": {"ωB97M-V": 13.1, "PBE0-D3(BJ)": 13.0, "r²SCAN-D4": 13.1, "ωB97M(2)": 13.1, "CCSD(T)": 13.1}, "spread_across_methods_in_powers_of_ten": 0.1, "at the cap that kT/h sets": ["ωB97M-V", "r²SCAN-D4", "ωB97M(2)", "CCSD(T)"]}, "400 °C": "In every method it's at the cap that kT/h sets, 10^13.1 per s, so the energies don't limit it."}, "species": [{"species": "TiCl4(SMe2)", "name": "tetrachloro(dimethyl sulfide)titanium", "formula": "C2H6Cl4STi", "spin": "singlet", "starts_relaxed": {"by the learned potential": 40, "by DFT, until clearly higher": 1}, "in_PBE0-D3(BJ)": {"bonds_to_the_centre": [{"ligand": "Cl", "count": 4, "distances_Å": {"Ti–Cl": 2.196}, "bond_order": 1.02, "relaxed_force_constant_N_per_m": 224, "ligand's_intrinsic_charge_e": -0.32}, {"ligand": "SMe2", "count": 1, "distances_Å": {"Ti–S": 2.672}, "bond_order": 0.35, "relaxed_force_constant_N_per_m": 49, "ligand's_intrinsic_charge_e": 0.21}], "angles_degrees": {"Cl–Ti–Cl": [98, 117, 120], "Cl–Ti–S": [80, 85, 177]}, "centre's_charge_e": {"intrinsic": 1.16, "Bader": 2.08}, "dipole_moment_D": 5.14, "highest_filled_level_eV": -7.84, "orbital_gap_eV": 4.52, "zero_point_energy_kJ_per_mol": 219.4, "entropy_at_298_K_J_per_mol_K": 480, "strongest_harmonic_infrared_bands_[cm⁻¹,km/mol]": [[439, 225], [470, 283], [1055, 18], [1463, 21], [3063, 20]], "atoms_Å": "Ti 0.000 0.000 0.000; Cl 0.771 -1.965 0.608; Cl 1.696 0.627 -1.264; Cl -0.140 0.916 2.002; Cl -1.887 -0.676 -0.923; C 0.134 3.611 -0.210; S -0.937 2.341 -0.884; C -2.436 2.674 0.040; H 1.113 3.480 -0.666; H -0.263 4.591 -0.469; H 0.213 3.500 0.871; H -2.815 3.659 -0.230; H -2.239 2.616 1.110; H -3.162 1.913 -0.242"}}, {"species": "TiCl4", "name": "titanium tetrachloride", "formula": "Cl4Ti", "spin": "singlet", "starts_relaxed": {"by the learned potential": 16, "by DFT, until clearly higher": 3}, "in_PBE0-D3(BJ)": {"bonds_to_the_centre": [{"ligand": "Cl", "count": 4, "distances_Å": {"Ti–Cl": 2.163}, "bond_order": 1.08, "relaxed_force_constant_N_per_m": 269, "ligand's_intrinsic_charge_e": -0.29}], "angles_degrees": {"Cl–Ti–Cl": [109]}, "centre's_charge_e": {"intrinsic": 1.18, "Bader": 2.06}, "dipole_moment_D": 0.0, "highest_filled_level_eV": -9.63, "orbital_gap_eV": 5.93, "zero_point_energy_kJ_per_mol": 15.2, "entropy_at_298_K_J_per_mol_K": 351, "strongest_harmonic_infrared_bands_[cm⁻¹,km/mol]": [[509, 438]], "atoms_Å": "Ti 0.000 0.000 0.000; Cl 1.561 -1.172 -0.932; Cl 0.659 2.050 0.199; Cl -0.437 -0.809 1.957; Cl -1.782 -0.070 -1.223"}}, {"species": "Me2S", "name": "dimethyl sulfide", "formula": "C2H6S", "smiles": "CSC", "spin": "singlet"}], "run_times": ["search over shapes, conformers and spins, with the learned potential OrbMol-v2, 3 runs (5 to 14 atoms): 14 to 97 s each on 4 vCPUs (AMD EPYC).", "PBE0-D3(BJ) relaxations and vibrations, in the DFT code (14 atoms): 277 s on 8 vCPUs (AMD EPYC).", "single points in four functionals, with PBE0's charges and bond orders, in the DFT code (14 atoms): 153 s on 8 vCPUs (AMD EPYC).", "PBE0-D3(BJ) relaxations and vibrations, in the DFT code, 2 runs (5 to 9 atoms): 12 to 136 s each on 4 vCPUs (AMD EPYC).", "single points in four functionals, with PBE0's charges and bond orders, in the DFT code, 2 runs (5 to 9 atoms): 29 to 36 s each on 4 vCPUs (AMD EPYC).", "CCSD(T) in a triple-zeta basis, and MP2 in a quadruple-zeta one, in the DFT code (14 atoms): 474 s on 16 vCPUs (AMD EPYC).", "CCSD(T) in a triple-zeta basis, and MP2 in a quadruple-zeta one, in the DFT code, 2 runs (5 to 9 atoms): 10 to 25 s each on 8 vCPUs (AMD EPYC).", "PBE0-D3(BJ) single points of the two unrelaxed fragments, in the DFT code (5 atoms): 13 s on 4 vCPUs (AMD EPYC)."]}